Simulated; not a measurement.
{"formula": "Y3Fe2Co7", "space_group": "R-3m", "property": "orbital make-up of the electronic states", "method": {"name": "r²SCAN, with Löwdin's projections of the states", "program": "our DFT code", "known_error": "In our tests on 61 crystals, our DFT code and VASP agreed within 0.05 eV on a centre and 1 point on a share nine times in ten, but another choice of orbitals often changes a share by 10 to 60% of itself, and typically moves a centre by 0.1 eV, or by 0.3 for an early metal's d and 0.7 for a metal's p."}, "notes": ["Our DFT code projects the states on free atoms' orbitals, made orthogonal by Löwdin's method, and our own script averages over energy, so counts and shares are approximate.", "A shell's centre is the mean energy of the middle 80% of its filled states, over all its element's atoms, and its marks are the means around their 10% and 90% points. Its count includes its share of the bonds, so a formally empty shell has one too.", "Energies are from the Fermi level, and states are counted down to −12 eV, or −17 for Y 4d. A shell may have gaps between its marks, so its centre is a mean and needn't be a level. Weight in a distant band can pull a mark far out, and the centre too.", "Densities of states are of both spins, and are converged to about 5%, except beside narrow peaks and in dips. Those at the Fermi level are averaged over about 0.1 eV, so beside a steep edge they take in its tail.", "The rest of the states lies in shells that aren't named, such as most elements' outer s, or in no orbital, as between the atoms. Most metals' empty p shells aren't projected on, so their neighbours' counts and shares take in part of that weight.", "The d shell of Y is wide enough to take in part of the neighbours' states, so its weight in the filled states and at the Fermi level can be too high.", "The remaining notes are on the crystal's structure and ground state.", "r²SCAN puts the magnetic metals Cr, Fe and Co too low in energy beside many of their compounds, so one that has been made can seem unstable, most of all where that element is among its competing phases.", "r²SCAN can give a metal moments that are too large, or that the real one lacks, and can choose the wrong order."], "values": {"filled_shells": {"Y 4d": {"electrons_per_atom": 2.4, "centre_eV": -2.51, "lower_mark_eV": -4.8, "upper_mark_eV": -0.6}, "Fe 3d": {"electrons_per_atom": 6.7, "centre_eV": -3.03, "lower_mark_eV": -4.7, "upper_mark_eV": -1.2}, "Co 3d": {"electrons_per_atom": 7.8, "centre_eV": -2.47, "lower_mark_eV": -4.1, "upper_mark_eV": -0.9}}, "states_at_the_fermi_level_per_eV_per_atom": 0.63, "mean_states_per_eV_per_atom_in_ranges_from_the_fermi_level": {"−1.5 to 0 eV": 0.97, "−0.3 to 0 eV": 0.65, "0 to 0.3 eV": 0.74, "0 to 1.5 eV": 1.03}, "shares_at_the_fermi_level_percent": {"Co 3d": 56, "Y 4d": 17, "Fe 3d": 10, "the rest": 18}, "states_at_the_fermi_level_per_eV_per_atom_of_its_element": {"Y 4d": 0.42, "Fe 3d": 0.36, "Co 3d": 0.6}}, "structure": {"cell": {"a": 5.115, "c": 23.572}, "sites": [["Y", "3a", 0, 0, 0], ["Y", "6c", 0, 0, 0.1421], ["Fe", "6c", 0, 0, 0.3323], ["Co", "3b", 0, 0, 0.5], ["Co", "18h", 0.1684, 0.8316, 0.2513]], "relaxed_in": "r²SCAN", "starting_structure": "a calculated one from the Open Quantum Materials Database"}, "ground_state": {"method": "r²SCAN", "program": "our DFT code", "energy_above_hull_meV_per_atom": 41, "magnetic_order": "ferromagnetic"}, "notes_on_the_results": {"notes": ["Within 1.5 eV of the Fermi level the density of states, per eV and atom and averaged over about 0.1 eV, is highest (1.72) at −1.30 eV. Within 1.5 eV of the Fermi level it is lowest (0.61) at −0.65 eV."]}, "run_times": {"this_property": ["Our DFT code, r²SCAN single point with density of states (12 atoms, 8×8×8 k-mesh, 15×15×15 k-mesh for the density of states, spin-polarised): 83 s on 16 vCPUs (AMD EPYC)."]}}